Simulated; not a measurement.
{"formula": "NaZn2(SeO3)2(OH)", "space_group": "Pnma", "property": "orbital make-up of the electronic states", "method": {"name": "r²SCAN, with Löwdin's projections of the states", "program": "our DFT code", "known_error": "In our tests on 61 crystals, our DFT code and VASP agreed within 0.05 eV on a centre and 1 point on a share nine times in ten, but another choice of orbitals often changes a share by 10 to 60% of itself, and typically moves a centre by 0.1 eV, or by 0.3 for an early metal's d and 0.7 for a metal's p."}, "notes": ["Our DFT code projects the states on free atoms' orbitals, made orthogonal by Löwdin's method, and our own script averages over energy, so counts and shares are approximate.", "A shell's centre is the mean energy of the middle 80% of its filled states, over all its element's atoms, and its marks are the means around their 10% and 90% points. Its count includes its share of the bonds, so a formally empty shell has one too.", "What a shell has below the lowest energy that is counted, as in the 2s bands of N, O and F, is left out, so its count can be short.", "In our tests against measurement (in arXiv:1505.05245 and arXiv:2007.11150), r²SCAN put the d states of Zn and Cd 1.6 to 3.2 eV too high.", "Energies are from the valence-band top, and states are counted down to −12 eV, or −17 for Zn 3d. A shell may have gaps between its marks, so its centre is a mean and needn't be a level. Weight in a distant band can pull a mark far out, and the centre too.", "The shares of the highest filled and the lowest empty state are means over any states that are degenerate with them. Those within 0.3 eV can differ, since a flatter band nearby can outweigh that state.", "The rest of the states lies in shells that aren't named, such as most elements' outer s, or in no orbital, as between the atoms. At the lowest empty state it is so large that the named shells are a poor description. Most metals' empty p shells aren't projected on, so their neighbours' counts and shares take in part of that weight.", "These states are calculated without spin–orbit coupling, which would split Se 4p.", "The remaining notes are on the crystal's structure and ground state.", "The gap in r²SCAN is typically 20 to 30% too narrow, by our tests."], "structure": {"cell": {"a": 13.287, "b": 6.055, "c": 8.333}, "sites": [["Na", "4c", 0.2494, 0.25, 0.1269], ["Zn", "4a", 0, 0, 0], ["Zn", "4c", 0.3877, 0.25, 0.7874], ["H", "4c", 0.3417, 0.25, 0.4707], ["Se", "4c", 0.0269, 0.25, 0.3822], ["Se", "4c", 0.1707, 0.25, 0.774], ["O", "4c", 0.1096, 0.25, 0.9578], ["O", "4c", 0.4013, 0.25, 0.5369], ["O", "4c", 0.4113, 0.25, 0.0314], ["O", "8d", 0.0174, 0.0304, 0.2532], ["O", "8d", 0.245, 0.5417, 0.302]], "relaxed_in": "r²SCAN", "starting_structure": "a measured one from the Crystallography Open Database"}, "values": {"filled_shells": {"Zn 3d": {"electrons_per_atom": 10.0, "centre_eV": -4.09, "lower_mark_eV": -5.4, "upper_mark_eV": -2.2}, "H 1s": {"electrons_per_atom": 0.3, "centre_eV": -6.15, "lower_mark_eV": -7.2, "upper_mark_eV": -2.6}, "Se 4p": {"electrons_per_atom": 2.1, "centre_eV": -4.73, "lower_mark_eV": -6.5, "upper_mark_eV": -1.1}, "O 2p": {"electrons_per_atom": 5.0, "centre_eV": -2.82, "lower_mark_eV": -6.3, "upper_mark_eV": -0.5}}, "shares_within_0.3_eV_of_the_valence_band_top_percent": {"O 2p": 75, "Zn 3d": 15, "Se 4p": 5, "the rest": 6}, "shares_within_0.3_eV_of_the_conduction_band_bottom_percent": {"Se 4p": 41, "O 2p": 22, "H 1s": 2, "the rest": 35}, "shares_of_the_highest_filled_state_percent": {"O 2p": 69, "Zn 3d": 12, "Se 4p": 10, "the rest": 10}, "shares_of_the_lowest_empty_state_percent": {"Se 4p": 29, "O 2p": 10, "H 1s": 2, "the rest": 59}}, "ground_state": {"method": "r²SCAN", "program": "our DFT code", "energy_above_hull_meV_per_atom": 0, "magnetic_order": "none"}, "run_times": {"this_property": ["Our DFT code, r²SCAN single point with density of states (52 atoms, 36 k-points, 315-point k-mesh for the density of states): 2.1 min on 16 vCPUs (AMD EPYC)."]}}